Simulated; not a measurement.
{"formula": "SrMoO4", "space_group": "I4_1/a", "property": "the elastic constants, and the bulk, shear and Young's moduli, in a hybrid", "method": {"name": "small strains in a hybrid, starting from the crystal as relaxed in PBE0", "program": "dft", "run_in": "PBE0", "as_run": ["The DFT code strained the relaxed crystal in PBE0. Its stresses are corrected for a coarse k-mesh by runs of r²SCAN."], "in_general": "The crystal is strained slightly along each independent direction, in the hybrid that relaxed it and its own magnetic order. Each cell's atoms are relaxed on a coarse k-mesh, and r²SCAN's change of stress on a fine one corrects for that, except in a magnetic or correlated insulator, or where a strain nearly closes r²SCAN's gap. The moduli are Hill's means at 0 K. The DFT code relaxes the crystal and each strained cell's atoms, and gives the stresses. Our own scripts combine them and fit the constants."}, "notes": ["The DFT code strained the relaxed crystal in PBE0. Its stresses are corrected for a coarse k-mesh by runs of r²SCAN."], "values": {"bulk_modulus_in_GPa": 68, "shear_modulus_in_GPa": 34, "Young's_modulus_in_GPa": 88}, "structure": {"origin_choice": 2, "cell": {"a": 5.418, "c": 12.043}, "sites": [["Sr", "4a", 0, 0.25, 0.125], ["Mo", "4b", 0, 0.25, 0.625], ["O", "16f", 0.134, 0.0142, 0.7055]], "relaxed_in": "PBE0", "starting_structure": "a measured one from the Crystallography Open Database"}, "notes_on_the_results": {"notes": ["Elastic constants in GPa (atoms relaxed under strains of about 1%, x along a and y in the plane of a and b): C₁₁ = 118, C₁₂ = 54.4, C₁₃ = 43.2, C₃₃ = 102, C₄₄ = 34.1, C₆₆ = 41.6, C₁₆ = −11.2.", "A polycrystal, by Hill's mean: bulk modulus 68.5 GPa, shear modulus 34.2 GPa, Young's modulus 88.0 GPa, Poisson's ratio 0.29.", "Held at the hybrid's lattice and not its own, and with its atoms relaxed, r²SCAN gives a bulk modulus of 70.8 GPa and a shear modulus of 35.0 GPa."]}, "run_times": {"this_calculation": ["r²SCAN relaxation in a fixed cell for the elastic constants, 5 runs (12 atoms, 128 k-points): from 13 s to 24 s (both of those: 6 steps) on 16 vCPUs (AMD EPYC), summing to 99 s.", "PBE0 relaxation in a fixed cell for the elastic constants, 4 runs (12 atoms, 16 k-points): from 35 s (3 steps) to 2.1 min (4 steps) on 16 vCPUs (AMD EPYC), summing to 5.0 min.", "r²SCAN single point for the elastic constants, 8 runs (12 atoms): from 3 s (16 k-points) to 13 s (128 k-points) on 4 vCPUs, summing to 56 s.", "Together these used 1.8 vCPU-hours."]}}